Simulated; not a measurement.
{"formula": "LaZnPO", "space_group": "P4/nmm", "property": "Seebeck coefficient against doping and temperature", "of": {"carriers": "holes"}, "method": {"name": "Boltzmann equation at a constant relaxation time, on r²SCAN's bands with spin–orbit coupling", "program": "The DFT code and BoltzTraP2 26.3.1", "known_error": "In our tests on 18 doped crystals with gaps under 1 eV in r²SCAN, it missed 76 measured coefficients by 24 μV/K in the median, and nine in ten by under 100. Our checks add no k-points between the lines that a note describes, so a value can occasionally be off by several times what they show, above all where many bands cross near an edge, as in a supercell."}, "notes": ["Each mass is that of one parabolic band with as many holes and the same conductivity or Seebeck coefficient. Those are of the holes alone, and count the undoped crystal's own among them.", "The values without an axis are for grains of all orientations side by side.", "While one sign of carrier conducts, the coefficient depends on how the relaxation time changes with energy, and not on its length. The second set of values has scattering in proportion to the density of states, which in doped crystals missed measurements by more, nearly always falling short, and sometimes had the wrong sign.", "The highest power factor is sought among the dopings of 10¹⁷ to 10²¹ per cm³ that give the coefficient the carriers' own sign, and leave the Fermi level within 0.5 eV of the gap.", "Doping only moves the Fermi level in the static crystal's bands, which is crude at 10²¹ per cm³. Phonon drag and polarons are left out, and whether the crystal can be so doped or so heated isn't calculated."], "caution": "Some of these results are doubtful; see the notes after them.", "values": {"net_doping_per_cm3": [1e+18, 1e+19, 1e+20, 1e+21], "seebeck_coefficient_microvolt_per_K": {"300 K": [540, 346, 175, 44], "600 K": [645, 447, 255, 84], "900 K": [485, 493, 300, 119]}, "seebeck_coefficient_with_scattering_by_density_of_states_microvolt_per_K": {"300 K": [433, 244, 104, 34], "600 K": [566, 372, 192, 60], "900 K": [-151, 416, 247, 86]}, "seebeck_coefficient_by_axis_microvolt_per_K": {"a": {"300 K": [542, 349, 178, 45], "600 K": [647, 450, 257, 84], "900 K": [489, 495, 301, 118]}, "c": {"300 K": [514, 319, 142, 23], "600 K": [604, 407, 215, 86], "900 K": [416, 469, 279, 136]}}, "conductivity_over_relaxation_time_1e18_per_ohm_m_s": {"300 K": [0.044, 0.43, 4.2, 36], "600 K": [0.04, 0.4, 3.9, 34], "900 K": [0.046, 0.37, 3.6, 32]}, "conductivity_over_relaxation_time_by_axis_1e18_per_ohm_m_s": {"a": {"300 K": [0.06, 0.6, 5.9, 52], "600 K": [0.056, 0.56, 5.5, 49], "900 K": [0.065, 0.52, 5.1, 46]}, "c": {"300 K": [0.011, 0.1, 0.91, 3.5], "600 K": [0.0072, 0.071, 0.66, 3.8], "900 K": [0.0074, 0.056, 0.53, 4.1]}}, "undoped_seebeck_coefficient_microvolt_per_K": {"600 K": -298, "900 K": -200}, "undoped_seebeck_coefficient_with_scattering_by_density_of_states_microvolt_per_K": {"600 K": -727, "900 K": -498}, "undoped_seebeck_coefficient_by_axis_microvolt_per_K": {"a": {"600 K": -291, "900 K": -196}, "c": {"600 K": -382, "900 K": -261}}, "undoped_conductivity_over_relaxation_time_1e18_per_ohm_m_s": {"600 K": 0.0011, "900 K": 0.035}, "undoped_conductivity_over_relaxation_time_by_axis_1e18_per_ohm_m_s": {"a": {"600 K": 0.0015, "900 K": 0.05}, "c": {"600 K": 0.00023, "900 K": 0.0067}}, "undoped_carriers_of_each_sign_per_cm3": {"600 K": 8000000000000000.0, "900 K": 2.8e+17}, "fermi_level_below_the_valence_band_top_eV": {"300 K": [-0.08, -0.02, 0.05, 0.22], "600 K": [-0.24, -0.12, 0.01, 0.21], "900 K": [-0.42, -0.24, -0.06, 0.19]}, "conductivity_mass_in_electron_masses": {"300 K": [0.65, 0.65, 0.67, 0.79], "600 K": [0.71, 0.71, 0.72, 0.83], "900 K": [0.77, 0.77, 0.78, 0.88]}, "seebeck_mass_in_electron_masses": {"300 K": [1.4, 1.5, 1.7, 1.5], "600 K": [1.6, 1.6, 1.6, 1.5], "900 K": [1.6, 1.6, 1.6, 1.5]}, "highest_power_factor_over_relaxation_time_1e10_W_per_m_K2_s": {"300 K": 14, "600 K": 33, "900 K": 49}, "doping_at_that_power_factor_per_cm3": {"300 K": 2e+20, "600 K": 4e+20, "900 K": 5e+20}, "seebeck_coefficient_at_that_power_factor_microvolt_per_K": {"300 K": 124, "600 K": 156, "900 K": 166}, "gap_of_these_bands_eV": 0.88}, "structure": {"origin_choice": 2, "cell": {"a": 4.028, "c": 8.94}, "sites": [["La", "2c", 0.25, 0.25, 0.3608], ["Zn", "2a", 0.75, 0.25, 0], ["P", "2c", 0.25, 0.25, 0.8388], ["O", "2b", 0.75, 0.25, 0.5]], "relaxed_in": "r²SCAN", "starting_structure": "a calculated one from the Materials Project"}, "ground_state": {"method": "r²SCAN", "program": "dft", "energy_above_hull_meV_per_atom": 0, "magnetic_order": "none"}, "notes_on_the_results": {"notes": ["The undoped crystal's own electrons and holes change the coefficient by 10 μV/K or more up to 10¹⁸ per cm³ at 900 K, and the second set's often at heavier doping and lower temperature too. Those values hang on the gap, and on giving electrons and holes the same relaxation time. r²SCAN usually makes a gap too narrow. HSE06 gives these bands a gap of 1.40 eV.", "The bands have a gap of 0.88 eV, against a gap of 0.91 eV without spin–orbit coupling. r²SCAN puts empty f bands too low and filled ones too high, so these results would be unreliable if the narrow f bands of La lay near a band edge, which this calculation doesn't tell.", "Within 0.3 eV of their top, the valence bands have maxima at Γ (one valley) and at Γ (one valley, 0.06 eV lower).", "The sums count the calculated bands' states within 1.2 eV of the band edges, with BoltzTraP2's limit on the Fermi function's argument (fd._FD_XMAX) set to 60. For the second set, our script finds the mean squared velocity at each energy in bins of 0.005 meV, on up to eight randomly shifted k-meshes.", "BoltzTraP2 interpolated the bands from 291 k-points that symmetry leaves distinct, and misses further points near the edges by about 1 meV. The crystal's lattice planes lie up to 8.9 Å apart, so each k-point near a band edge was put on a line of 12 across the zone, at right angles to those planes. As a check, the sums were repeated with lines of half as many, and with a Fourier series that is smoother from one line to the next, each time with other random shifts. That changes the given tables of Seebeck coefficients and conductivities by 1% or less, with a coefficient's size taken as at least 86 μV/K and at most 500.", "The undoped values hang on the gap, and the coefficient above all on the assumption that electrons and holes have the same relaxation time. At 600 K they hold only for a perfect crystal, since a real one's defects can outnumber so few carriers. At 300 K so few carriers cross the gap that they aren't given.", "The remaining notes are on the crystal's structure and ground state.", "At its size, the gap in r²SCAN is typically 20 to 40% too narrow, by our tests, and can be under half the real one."]}, "run_times": {"this_property": ["r²SCAN+SOC single point with band energies, 3 runs (8 atoms, 128 k-points): from 13 s (bands at 40 k-points) to 13 s (bands at 78 k-points) on 16 vCPUs (AMD EPYC), summing to 39 s.", "r²SCAN+SOC single point with band energies (8 atoms, 128 k-points, bands at 142 k-points): 2.3 min on 4 vCPUs (Intel Xeon).", "BoltzTraP2, band interpolation and Boltzmann transport, 3 runs (8 atoms, 6 bands): from 8 s to 8 s (both of those: 291 irreducible k-points) on 4 vCPUs (AMD EPYC), summing to 24 s.", "BoltzTraP2, band interpolation and search for valleys (8 atoms, 6 bands, 155 irreducible k-points): 2 s on 4 vCPUs (Intel Xeon).", "Together these used 21 vCPU-minutes."]}}